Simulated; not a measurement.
{"formula": "Pd6GaSe2", "space_group": "I4mm", "property": "Bader charges", "method": {"name": "r²SCAN, with Bader's analysis of the density", "program": "our DFT code", "known_error": "In our tests on over 100 crystals, our DFT code's and VASP's mean charges of an element differed by 0.01 e in the median, and by about 0.3 e at most, in perchlorates, where our DFT code's match a calculation with all the electrons."}, "notes": ["Sites are numbered by element in the order of the structure's list, and are given only where an element's atoms differ by 0.05 e or more.", "A Bader charge is not an oxidation state: in a salt it's usually smaller, and in an alloy it also counts how the atoms share the space.", "Our own script averages the atoms' charges, and gives any maximum of the density on a bond between two like atoms of a non-metal or metalloid to those atoms.", "Electrons between the atoms, as in an electride, count as an atom's unless the density has a maximum there."], "values": {"mean_charges_e": {"Pd": -0.06, "Ga": 0.71, "Se": -0.17}, "charges_of_unlike_sites_e": {"Pd1": -0.23, "Pd2": 0.14, "Pd3": -0.04, "Pd4": -0.09, "Se1": -0.14, "Se2": -0.21}, "mean_basin_volumes_Å3": {"Pd": 16.3, "Ga": 11.9, "Se": 22.0}}, "structure": {"cell": {"a": 3.934, "c": 19.822}, "sites": [["Pd", "2a", 0, 0, 0], ["Pd", "2a", 0, 0, 0.2945], ["Pd", "4b", 0, 0.5, 0.0959], ["Pd", "4b", 0, 0.5, 0.4038], ["Ga", "2a", 0, 0, 0.4978], ["Se", "2a", 0, 0, 0.1723], ["Se", "2a", 0, 0, 0.8176]], "relaxed_in": "r²SCAN", "starting_structure": "a calculated one, made by putting other elements into a structure from the Materials Project or the Crystallography Open Database and relaxing it with the learned potential PET-OMat"}, "ground_state": {"method": "r²SCAN", "program": "our DFT code", "energy_above_hull_meV_per_atom": 35, "magnetic_order": "none"}, "run_times": {"this_property": ["Our DFT code, r²SCAN single point with Bader charges (9 atoms, 675 k-points): 33 s on 4 vCPUs (AMD EPYC)."]}}